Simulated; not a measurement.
{"material": "amorphous Ti₀.₇Si₀.₃O₂ on 4H-SiC", "family": "amorphous insulators on GaN and silicon carbide", "design": {"channel": "4H-SiC", "host": "Ti", "guest": "Si", "share": 0.3, "nitrogen": 0}, "what": "one periodic stack of amorphous Ti₀.₇Si₀.₃O₂ and 4H-SiC(0001), with two interfaces", "formula": "Ti23C120H24O78Si130", "method": "Quenched from the melt with the learned potential PET-MAD, and partly relaxed in r²SCAN with the channel's inner planes held. The barriers use this stack's line-up, HSE06 edges for the channel, and dielectric-dependent PBE0 edges for the vibrating glass. The channel is two mirrored halves, whose backs are capped with hydrogen and face each other across a gap.", "check_against_measurements": {"summary": "Barriers for holes were compared with 18 photoemission values from three groups, mostly of simple oxides on GaN. A change of insulator within one group's values was 0.63 eV off, against 1.03 eV for predicting no change, but among the metal oxides alone it was hardly better than predicting no change. Barriers for electrons failed the same check (1.6 eV off, no better than no change), and oxynitrides, the interface's own dipole and the other properties are unchecked.", "properties": {"barrier for holes": {"bar": "missed, with an error in a change of 0.63 eV, where 0.5 was allowed and predicting no change gives 1.03", "least_change_taken_as_resolved": "0.65 eV"}}, "failed": {"barrier for electrons": "an error in a change of 1.63 eV, against a bar of 0.50 and 1.60 for predicting no change"}}, "known_limit": "Against 12 measured cases on GaN and SiC, ten of this method's conduction edges were within about 0.8 eV, as often high as low. MgO's was about 3 eV too low, and that of an oxide of Al and Ti 1.5 eV too high. So a change in the barrier for electrons between insulators was no better than predicting none.", "caveats": ["By our own rule, a cell is partly crystallised if its cations' strongest Bragg peak is over half a perfect crystal's. Glassy ones have 0.15 to 0.4 of it, and some lie between.", "The hybrid's gaps of these glasses can miss those of real films by about 2 eV either way. Silica's is 9.9 eV against a measured 8.9 (Afanas'ev and Stesmans, 2000), and MgO's barriers on GaN are 2.3 eV for holes and 0.1 for electrons, against a measured 1.2 and 2.8 (Supardan and colleagues, 2019)."], "quench_ps": 13.8, "partly_crystallised": false, "strongest_bragg_peak_of_the_cations": 0.258, "barriers_ev": {"electrons": 0.282, "holes": 2.479}, "r2scan_gap_at_one_k_point_ev": 1.649, "largest_force_left_ev_angstrom": 0.152, "structure_from_learned_potential": {"lattice_angstrom": [[9.228, 5.328, 0.0], [-9.228, 5.328, 0.0], [0.0, 0.0, 45.078]], "sites_fractional": [["Si", 0.9913, 0.5015, 0.6084], ["Si", 0.1714, 0.8385, 0.6101], ["Si", 0.0026, 0.0032, 0.6076], ["Si", 0.1608, 0.3369, 0.6089], ["Si", 0.3352, 0.6665, 0.6091], ["Si", 0.3389, 0.1749, 0.609], ["Si", 0.5044, 0.5062, 0.6067], ["Si", 0.6665, 0.8367, 0.6054], ["Si", 0.5008, 0.0038, 0.6073], ["Si", 0.6691, 0.3413, 0.6072], ["Si", 0.8331, 0.6733, 0.6069], ["Si", 0.8294, 0.1659, 0.6079], ["C", 0.1664, 0.6676, 0.5962], ["C", 0.3344, 0.0047, 0.5947], ["C", 0.1688, 0.1721, 0.5952], ["C", 0.3323, 0.5, 0.5946], ["C", 0.4982, 0.8353, 0.5938], ["C", 0.5023, 0.3384, 0.5936], ["C", 0.6677, 0.6718, 0.592], ["C", 0.8352, 0.003, 0.5937], ["C", 0.6666, 0.1709, 0.5938], ["C", 0.8319, 0.5065, 0.5928], ["C", 0.0043, 0.837, 0.5946], ["C", 0.9949, 0.3349, 0.5943], ["Si", 0.1666, 0.6669, 0.5531], ["Si", 0.3332, 0.0008, 0.5525], ["Si", 0.1673, 0.1679, 0.5527], ["Si", 0.3328, 0.4997, 0.5524], ["Si", 0.4991, 0.8332, 0.5519], ["Si", 0.5003, 0.334, 0.552], ["Si", 0.6669, 0.6672, 0.5512], ["Si", 0.8339, 0.0007, 0.5518], ["Si", 0.6667, 0.1675, 0.552], ["Si", 0.833, 0.5011, 0.5516], ["Si", 0.0012, 0.8339, 0.5524], ["Si", 0.9989, 0.3335, 0.5524], ["C", 0.1667, 0.5, 0.5382], ["C", 0.3333, 0.8333, 0.5382], ["C", 0.1667, 1.0, 0.5382], ["C", 0.3333, 0.3333, 0.5382], ["C", 0.5, 0.6667, 0.5382], ["C", 0.5, 0.1667, 0.5382], ["C", 0.6667, 0.5, 0.5382], ["C", 0.8333, 0.8333, 0.5382], ["C", 0.6667, 1.0, 0.5382], ["C", 0.8333, 0.3333, 0.5382], ["C", 0.0, 0.6667, 0.5382], ["C", 0.0, 0.1667, 0.5382], ["Si", 0.1667, 0.5, 0.4962], ["Si", 0.3333, 0.8333, 0.4962], ["Si", 0.1667, 1.0, 0.4962], ["Si", 0.3333, 0.3333, 0.4962], ["Si", 0.5, 0.6667, 0.4962], ["Si", 0.5, 0.1667, 0.4962], ["Si", 0.6667, 0.5, 0.4962], ["Si", 0.8333, 0.8333, 0.4962], ["Si", 0.6667, 1.0, 0.4962], ["Si", 0.8333, 0.3333, 0.4962], ["Si", 0.0, 0.6667, 0.4962], ["Si", 0.0, 0.1667, 0.4962], ["C", 0.1667, 0.6667, 0.4822], ["C", 0.3333, 0.0, 0.4822], ["C", 0.1667, 0.1667, 0.4822], ["C", 0.3333, 0.5, 0.4822], ["C", 0.5, 0.8333, 0.4822], ["C", 0.5, 0.3333, 0.4822], ["C", 0.6667, 0.6667, 0.4822], ["C", 0.8333, 0.0, 0.4822], ["C", 0.6667, 0.1667, 0.4822], ["C", 0.8333, 0.5, 0.4822], ["C", 0.0, 0.8333, 0.4822], ["C", 0.0, 0.3333, 0.4822], ["Si", 0.1667, 0.6667, 0.4404], ["Si", 0.3333, 0.0, 0.4404], ["Si", 0.1667, 0.1667, 0.4404], ["Si", 0.3333, 0.5, 0.4404], ["Si", 0.5, 0.8333, 0.4404], ["Si", 0.5, 0.3333, 0.4404], ["Si", 0.6667, 0.6667, 0.4404], ["Si", 0.8333, 0.0, 0.4404], ["Si", 0.6667, 0.1667, 0.4404], ["Si", 0.8333, 0.5, 0.4404], ["Si", 0.0, 0.8333, 0.4404], ["Si", 0.0, 0.3333, 0.4404], ["C", 1.0, 0.5, 0.4265], ["C", 0.1667, 0.8333, 0.4265], ["C", 0.0, 0.0, 0.4265], ["C", 0.1667, 0.3333, 0.4265], ["C", 0.3333, 0.6667, 0.4265], ["C", 0.3333, 0.1667, 0.4265], ["C", 0.5, 0.5, 0.4265], ["C", 0.6667, 0.8333, 0.4265], ["C", 0.5, 1.0, 0.4265], ["C", 0.6667, 0.3333, 0.4265], ["C", 0.8333, 0.6667, 0.4265], ["C", 0.8333, 0.1667, 0.4265], ["Si", 1.0, 0.5, 0.3845], ["Si", 0.1667, 0.8333, 0.3845], ["Si", 0.0, 0.0, 0.3845], ["Si", 0.1667, 0.3333, 0.3845], ["Si", 0.3333, 0.6667, 0.3845], ["Si", 0.3333, 0.1667, 0.3845], ["Si", 0.5, 0.5, 0.3845], ["Si", 0.6667, 0.8333, 0.3845], ["Si", 0.5, 1.0, 0.3845], ["Si", 0.6667, 0.3333, 0.3845], ["Si", 0.8333, 0.6667, 0.3845], ["Si", 0.8333, 0.1667, 0.3845], ["C", 0.1667, 0.6667, 0.3705], ["C", 0.3333, 0.0, 0.3705], ["C", 0.1667, 0.1667, 0.3705], ["C", 0.3333, 0.5, 0.3705], ["C", 0.5, 0.8333, 0.3705], ["C", 0.5, 0.3333, 0.3705], ["C", 0.6667, 0.6667, 0.3705], ["C", 0.8333, 0.0, 0.3705], ["C", 0.6667, 0.1667, 0.3705], ["C", 0.8333, 0.5, 0.3705], ["C", 0.0, 0.8333, 0.3705], ["C", 0.0, 0.3333, 0.3705], ["H", 0.1667, 0.6667, 0.3468], ["H", 0.3333, 0.0, 0.3468], ["H", 0.1667, 0.1667, 0.3468], ["H", 0.3333, 0.5, 0.3468], ["H", 0.5, 0.8333, 0.3468], ["H", 0.5, 0.3333, 0.3468], ["H", 0.6667, 0.6667, 0.3468], ["H", 0.8333, 0.0, 0.3468], ["H", 0.6667, 0.1667, 0.3468], ["H", 0.8333, 0.5, 0.3468], ["H", 0.0, 0.8333, 0.3468], ["H", 0.0, 0.3333, 0.3468], ["Si", 0.0101, 0.5067, 0.9976], ["Si", 0.16, 0.8362, 0.9989], ["Si", 0.9993, 0.0017, 0.0003], ["Si", 0.1673, 0.3348, 0.0011], ["Si", 0.3351, 0.6682, 0.0022], ["Si", 0.3327, 0.1746, 0.9986], ["Si", 0.4993, 0.5011, 0.0019], ["Si", 0.6611, 0.8261, 0.9984], ["Si", 0.4941, 0.9956, 0.0002], ["Si", 0.667, 0.336, 0.9987], ["Si", 0.8333, 0.6728, 0.002], ["Si", 0.8312, 0.1648, 0.9973], ["C", 0.1679, 0.6719, 0.0138], ["C", 0.3298, 0.0039, 0.0124], ["C", 0.1656, 0.1681, 0.0141], ["C", 0.3326, 0.5, 0.0155], ["C", 0.5009, 0.834, 0.0147], ["C", 0.5012, 0.3345, 0.014], ["C", 0.6644, 0.6654, 0.0153], ["C", 0.8295, 0.9987, 0.0123], ["C", 0.6652, 0.1666, 0.0121], ["C", 0.838, 0.5027, 0.0118], ["C", 0.999, 0.8369, 0.0155], ["C", 0.9981, 0.334, 0.0122], ["Si", 0.1663, 0.6676, 0.0557], ["Si", 0.3323, 0.0009, 0.0551], ["Si", 0.1667, 0.1667, 0.0559], ["Si", 0.3332, 0.4999, 0.0566], ["Si", 0.5007, 0.8336, 0.0561], ["Si", 0.5003, 0.3331, 0.0558], ["Si", 0.6662, 0.6668, 0.0564], ["Si", 0.8323, 0.9997, 0.055], ["Si", 0.6667, 0.1666, 0.055], ["Si", 0.8346, 0.5003, 0.055], ["Si", 0.0001, 0.8342, 0.0564], ["Si", 0.9992, 0.3334, 0.0551], ["C", 0.1667, 0.5, 0.0697], ["C", 0.3333, 0.8333, 0.0697], ["C", 0.1667, 1.0, 0.0697], ["C", 0.3333, 0.3333, 0.0697], ["C", 0.5, 0.6667, 0.0697], ["C", 0.5, 0.1667, 0.0697], ["C", 0.6667, 0.5, 0.0697], ["C", 0.8333, 0.8333, 0.0697], ["C", 0.6667, 1.0, 0.0697], ["C", 0.8333, 0.3333, 0.0697], ["C", 0.0, 0.6667, 0.0697], ["C", 0.0, 0.1667, 0.0697], ["Si", 0.1667, 0.5, 0.1117], ["Si", 0.3333, 0.8333, 0.1117], ["Si", 0.1667, 1.0, 0.1117], ["Si", 0.3333, 0.3333, 0.1117], ["Si", 0.5, 0.6667, 0.1117], ["Si", 0.5, 0.1667, 0.1117], ["Si", 0.6667, 0.5, 0.1117], ["Si", 0.8333, 0.8333, 0.1117], ["Si", 0.6667, 1.0, 0.1117], ["Si", 0.8333, 0.3333, 0.1117], ["Si", 0.0, 0.6667, 0.1117], ["Si", 0.0, 0.1667, 0.1117], ["C", 0.1667, 0.6667, 0.1257], ["C", 0.3333, 0.0, 0.1257], ["C", 0.1667, 0.1667, 0.1257], ["C", 0.3333, 0.5, 0.1257], ["C", 0.5, 0.8333, 0.1257], ["C", 0.5, 0.3333, 0.1257], ["C", 0.6667, 0.6667, 0.1257], ["C", 0.8333, 0.0, 0.1257], ["C", 0.6667, 0.1667, 0.1257], ["C", 0.8333, 0.5, 0.1257], ["C", 0.0, 0.8333, 0.1257], ["C", 0.0, 0.3333, 0.1257], ["Si", 0.1667, 0.6667, 0.1676], ["Si", 0.3333, 0.0, 0.1676], ["Si", 0.1667, 0.1667, 0.1676], ["Si", 0.3333, 0.5, 0.1676], ["Si", 0.5, 0.8333, 0.1676], ["Si", 0.5, 0.3333, 0.1676], ["Si", 0.6667, 0.6667, 0.1676], ["Si", 0.8333, 0.0, 0.1676], ["Si", 0.6667, 0.1667, 0.1676], ["Si", 0.8333, 0.5, 0.1676], ["Si", 0.0, 0.8333, 0.1676], ["Si", 0.0, 0.3333, 0.1676], ["C", 1.0, 0.5, 0.1814], ["C", 0.1667, 0.8333, 0.1814], ["C", 0.0, 0.0, 0.1814], ["C", 0.1667, 0.3333, 0.1814], ["C", 0.3333, 0.6667, 0.1814], ["C", 0.3333, 0.1667, 0.1814], ["C", 0.5, 0.5, 0.1814], ["C", 0.6667, 0.8333, 0.1814], ["C", 0.5, 1.0, 0.1814], ["C", 0.6667, 0.3333, 0.1814], ["C", 0.8333, 0.6667, 0.1814], ["C", 0.8333, 0.1667, 0.1814], ["Si", 1.0, 0.5, 0.2234], ["Si", 0.1667, 0.8333, 0.2234], ["Si", 0.0, 0.0, 0.2234], ["Si", 0.1667, 0.3333, 0.2234], ["Si", 0.3333, 0.6667, 0.2234], ["Si", 0.3333, 0.1667, 0.2234], ["Si", 0.5, 0.5, 0.2234], ["Si", 0.6667, 0.8333, 0.2234], ["Si", 0.5, 1.0, 0.2234], ["Si", 0.6667, 0.3333, 0.2234], ["Si", 0.8333, 0.6667, 0.2234], ["Si", 0.8333, 0.1667, 0.2234], ["C", 0.1667, 0.6667, 0.2374], ["C", 0.3333, 0.0, 0.2374], ["C", 0.1667, 0.1667, 0.2374], ["C", 0.3333, 0.5, 0.2374], ["C", 0.5, 0.8333, 0.2374], ["C", 0.5, 0.3333, 0.2374], ["C", 0.6667, 0.6667, 0.2374], ["C", 0.8333, 0.0, 0.2374], ["C", 0.6667, 0.1667, 0.2374], ["C", 0.8333, 0.5, 0.2374], ["C", 0.0, 0.8333, 0.2374], ["C", 0.0, 0.3333, 0.2374], ["H", 0.1667, 0.6667, 0.2612], ["H", 0.3333, 0.0, 0.2612], ["H", 0.1667, 0.1667, 0.2612], ["H", 0.3333, 0.5, 0.2612], ["H", 0.5, 0.8333, 0.2612], ["H", 0.5, 0.3333, 0.2612], ["H", 0.6667, 0.6667, 0.2612], ["H", 0.8333, 0.0, 0.2612], ["H", 0.6667, 0.1667, 0.2612], ["H", 0.8333, 0.5, 0.2612], ["H", 0.0, 0.8333, 0.2612], ["H", 0.0, 0.3333, 0.2612], ["O", 0.2511, 0.1888, 0.7528], ["Ti", 0.217, 0.0013, 0.8224], ["O", 0.8089, 0.1444, 0.6443], ["O", 0.2179, 0.8788, 0.7512], ["Ti", 0.9061, 0.6295, 0.7231], ["O", 0.0178, 0.518, 0.8143], ["O", 0.6644, 0.3398, 0.9627], ["O", 0.5095, 0.6493, 0.6916], ["O", 0.6459, 0.9581, 0.7028], ["O", 0.3816, 0.5533, 0.8589], ["O", 0.3934, 0.1376, 0.8083], ["Ti", 0.8492, 0.4509, 0.7934], ["O", 0.3228, 0.0407, 0.859], ["O", 0.8106, 0.8176, 0.9189], ["O", 0.3635, 0.1966, 0.6446], ["Ti", 0.679, 0.6661, 0.9363], ["O", 0.9439, 0.3602, 0.6865], ["O", 0.4968, 0.3598, 0.8561], ["O", 0.5317, 0.5324, 0.6425], ["Ti", 0.1467, 0.9942, 0.7458], ["O", 0.1311, 0.9891, 0.7024], ["O", 0.3535, 0.0288, 0.9171], ["O", 0.0942, 0.9566, 0.7879], ["Si", 0.7955, 0.175, 0.9263], ["O", 0.9833, 0.5827, 0.7549], ["O", 0.6919, 0.3499, 0.816], ["Si", 0.8277, 0.4017, 0.6699], ["Ti", 0.6719, 0.0134, 0.8771], ["O", 0.0759, 0.9221, 0.9051], ["O", 0.6802, 0.2373, 0.6859], ["Ti", 0.2349, 0.8678, 0.6862], ["O", 0.57, 0.6092, 0.8007], ["Ti", 0.2436, 0.0632, 0.8925], ["Ti", 0.917, 0.202, 0.7665], ["O", 0.6983, 0.5566, 0.7426], ["Si", 0.2019, 0.5906, 0.9424], ["O", 0.1281, 0.8314, 0.9634], ["O", 0.8039, 0.5117, 0.6912], ["O", 0.4881, 0.8324, 0.8905], ["Ti", 0.053, 0.7564, 0.7777], ["O", 0.3329, 0.6567, 0.9664], ["Ti", 0.5335, 0.5323, 0.7242], ["O", 0.0488, 0.5215, 0.9611], ["Ti", 0.4913, 0.2367, 0.6767], ["O", 0.9478, 0.8035, 0.7462], ["O", 0.0839, 0.035, 0.8423], ["Ti", 0.395, 0.5348, 0.8186], ["O", 0.2837, 0.3599, 0.8005], ["O", 0.4932, 0.4975, 0.9651], ["O", 0.396, 0.0639, 0.6932], ["Si", 0.734, 0.9014, 0.723], ["O", 0.9559, 0.494, 0.6434], ["O", 0.1369, 0.342, 0.6444], ["O", 0.3404, 0.7776, 0.693], ["Ti", 0.3328, 0.364, 0.9423], ["Ti", 0.6562, 0.0671, 0.6712], ["Si", 0.4848, 0.3792, 0.8912], ["O", 0.8149, 0.8695, 0.7968], ["O", 0.24, 0.4981, 0.9181], ["Ti", 0.4285, 0.9211, 0.9265], ["O", 0.5114, 0.0048, 0.6437], ["O", 0.0065, 0.0033, 0.9639], ["O", 0.4694, 0.965, 0.965], ["Ti", 0.327, 0.6442, 0.8859], ["O", 0.5741, 0.3105, 0.9069], ["O", 0.5104, 0.5218, 0.9098], ["Ti", 0.908, 0.0034, 0.8254], ["O", 0.8534, 0.0391, 0.7418], ["O", 0.8582, 0.6401, 0.7949], ["O", 0.3488, 0.6588, 0.6448], ["Ti", 0.0005, 0.0152, 0.6831], ["O", 0.8525, 0.1238, 0.8981], ["O", 0.3028, 0.636, 0.8086], ["O", 0.6784, 0.3532, 0.6436], ["O", 0.1738, 0.7974, 0.8145], ["Si", 0.0863, 0.3508, 0.6785], ["O", 0.1834, 0.3451, 0.9647], ["O", 0.1024, 0.3257, 0.7564], ["O", 0.7734, 0.5594, 0.9224], ["Si", 0.7161, 0.3931, 0.9284], ["O", 0.1897, 0.8508, 0.6462], ["Si", 0.2531, 0.3319, 0.765], ["O", 0.6412, 0.791, 0.9634], ["O", 0.0518, 0.1965, 0.6928], ["O", 0.8331, 0.7004, 0.9666], ["O", 0.7595, 0.9531, 0.8507], ["O", 0.8227, 0.3015, 0.7682], ["Ti", 0.6718, 0.6926, 0.6623], ["O", 0.312, 0.2662, 0.9024], ["O", 0.8293, 0.3392, 0.9204], ["O", 0.3328, 0.2122, 0.9627], ["Ti", 0.7295, 0.702, 0.7776], ["O", 0.6649, 0.8339, 0.6422], ["O", 0.4921, 0.3779, 0.7], ["Ti", 0.5332, 0.2202, 0.8375], ["O", 0.0062, 0.0043, 0.6438], ["O", 0.6445, 0.7593, 0.7435], ["Si", 0.1749, 0.6485, 0.8255], ["O", 0.3853, 0.4714, 0.7485], ["O", 0.9333, 0.1596, 0.8044], ["Si", 0.3559, 0.6446, 0.6808], ["O", 0.6235, 0.0644, 0.9183], ["O", 0.064, 0.7236, 0.7001], ["O", 0.6147, 0.1192, 0.8553], ["O", 0.2281, 0.4895, 0.6922], ["O", 0.8207, 0.6886, 0.643], ["O", 0.8328, 0.1612, 0.9608], ["Ti", 0.9857, 0.8552, 0.9408], ["O", 0.8135, 0.8554, 0.6955], ["O", 0.2502, 0.7301, 0.9204], ["O", 0.1976, 0.6543, 0.8609]]}, "structure_after_r2scan": {"lattice_angstrom": [[9.228, 5.328, 0.0], [-9.228, 5.328, 0.0], [0.0, 0.0, 45.078]], "sites_fractional": [["Si", 0.9914, 0.4978, 0.6084], ["Si", 0.1709, 0.8349, 0.6101], ["Si", 0.0026, 0.0003, 0.6077], ["Si", 0.1609, 0.3334, 0.6088], ["Si", 0.3346, 0.6629, 0.6092], ["Si", 0.3384, 0.1717, 0.6089], ["Si", 0.5036, 0.5028, 0.6068], ["Si", 0.6665, 0.8341, 0.6057], ["Si", 0.5007, 0.0008, 0.6075], ["Si", 0.6688, 0.3374, 0.6072], ["Si", 0.8331, 0.6699, 0.607], ["Si", 0.83, 0.1629, 0.6075], ["C", 0.1663, 0.6647, 0.5964], ["C", 0.3342, 0.0018, 0.5949], ["C", 0.1685, 0.1693, 0.5953], ["C", 0.3319, 0.4972, 0.5946], ["C", 0.498, 0.8325, 0.5941], ["C", 0.5021, 0.3356, 0.5937], ["C", 0.6675, 0.6693, 0.5923], ["C", 0.8353, 0.0, 0.5937], ["C", 0.6665, 0.1678, 0.5938], ["C", 0.8318, 0.5034, 0.593], ["C", 0.004, 0.8343, 0.5947], ["C", 0.9956, 0.3325, 0.5943], ["Si", 0.1665, 0.6662, 0.5531], ["Si", 0.3333, 0.0002, 0.5526], ["Si", 0.1673, 0.1674, 0.5527], ["Si", 0.3327, 0.4991, 0.5524], ["Si", 0.4991, 0.8328, 0.5521], ["Si", 0.5003, 0.3336, 0.552], ["Si", 0.6668, 0.6669, 0.5513], ["Si", 0.8339, 0.0001, 0.5518], ["Si", 0.6666, 0.167, 0.552], ["Si", 0.8329, 0.5006, 0.5517], ["Si", 0.0011, 0.8333, 0.5524], ["Si", 0.9989, 0.333, 0.5523], ["C", 0.1667, 0.5, 0.5382], ["C", 0.3333, 0.8333, 0.5382], ["C", 0.1667, 1.0, 0.5382], ["C", 0.3333, 0.3333, 0.5382], ["C", 0.5, 0.6667, 0.5382], ["C", 0.5, 0.1667, 0.5382], ["C", 0.6667, 0.5, 0.5382], ["C", 0.8333, 0.8333, 0.5382], ["C", 0.6667, 1.0, 0.5382], ["C", 0.8333, 0.3333, 0.5382], ["C", 0.0, 0.6667, 0.5382], ["C", 0.0, 0.1667, 0.5382], ["Si", 0.1667, 0.5, 0.4962], ["Si", 0.3333, 0.8333, 0.4962], ["Si", 0.1667, 1.0, 0.4962], ["Si", 0.3333, 0.3333, 0.4962], ["Si", 0.5, 0.6667, 0.4962], ["Si", 0.5, 0.1667, 0.4962], ["Si", 0.6667, 0.5, 0.4962], ["Si", 0.8333, 0.8333, 0.4962], ["Si", 0.6667, 1.0, 0.4962], ["Si", 0.8333, 0.3333, 0.4962], ["Si", 0.0, 0.6667, 0.4962], ["Si", 0.0, 0.1667, 0.4962], ["C", 0.1667, 0.6667, 0.4822], ["C", 0.3333, 0.0, 0.4822], ["C", 0.1667, 0.1667, 0.4822], ["C", 0.3333, 0.5, 0.4822], ["C", 0.5, 0.8333, 0.4822], ["C", 0.5, 0.3333, 0.4822], ["C", 0.6667, 0.6667, 0.4822], ["C", 0.8333, 0.0, 0.4822], ["C", 0.6667, 0.1667, 0.4822], ["C", 0.8333, 0.5, 0.4822], ["C", 0.0, 0.8333, 0.4822], ["C", 0.0, 0.3333, 0.4822], ["Si", 0.1667, 0.6667, 0.4404], ["Si", 0.3333, 0.0, 0.4404], ["Si", 0.1667, 0.1667, 0.4404], ["Si", 0.3333, 0.5, 0.4404], ["Si", 0.5, 0.8333, 0.4404], ["Si", 0.5, 0.3333, 0.4404], ["Si", 0.6667, 0.6667, 0.4404], ["Si", 0.8333, 0.0, 0.4404], ["Si", 0.6667, 0.1667, 0.4404], ["Si", 0.8333, 0.5, 0.4404], ["Si", 0.0, 0.8333, 0.4404], ["Si", 0.0, 0.3333, 0.4404], ["C", 1.0, 0.5, 0.4265], ["C", 0.1667, 0.8333, 0.4265], ["C", 0.0, 0.0, 0.4265], ["C", 0.1667, 0.3333, 0.4265], ["C", 0.3333, 0.6667, 0.4265], ["C", 0.3333, 0.1667, 0.4265], ["C", 0.5, 0.5, 0.4265], ["C", 0.6667, 0.8333, 0.4265], ["C", 0.5, 1.0, 0.4265], ["C", 0.6667, 0.3333, 0.4265], ["C", 0.8333, 0.6667, 0.4265], ["C", 0.8333, 0.1667, 0.4265], ["Si", 1.0, 0.5, 0.3845], ["Si", 0.1667, 0.8333, 0.3845], ["Si", 0.0, 0.0, 0.3845], ["Si", 0.1667, 0.3333, 0.3845], ["Si", 0.3333, 0.6667, 0.3845], ["Si", 0.3333, 0.1667, 0.3845], ["Si", 0.5, 0.5, 0.3845], ["Si", 0.6667, 0.8333, 0.3845], ["Si", 0.5, 1.0, 0.3845], ["Si", 0.6667, 0.3333, 0.3845], ["Si", 0.8333, 0.6667, 0.3845], ["Si", 0.8333, 0.1667, 0.3845], ["C", 0.1667, 0.6667, 0.3705], ["C", 0.3333, 0.0, 0.3705], ["C", 0.1667, 0.1667, 0.3705], ["C", 0.3333, 0.5, 0.3705], ["C", 0.5, 0.8333, 0.3705], ["C", 0.5, 0.3333, 0.3705], ["C", 0.6667, 0.6667, 0.3705], ["C", 0.8333, 0.0, 0.3705], ["C", 0.6667, 0.1667, 0.3705], ["C", 0.8333, 0.5, 0.3705], ["C", 0.0, 0.8333, 0.3705], ["C", 0.0, 0.3333, 0.3705], ["H", 0.1667, 0.6667, 0.3468], ["H", 0.3333, 0.0, 0.3468], ["H", 0.1667, 0.1667, 0.3468], ["H", 0.3333, 0.5, 0.3468], ["H", 0.5, 0.8333, 0.3468], ["H", 0.5, 0.3333, 0.3468], ["H", 0.6667, 0.6667, 0.3468], ["H", 0.8333, 0.0, 0.3468], ["H", 0.6667, 0.1667, 0.3468], ["H", 0.8333, 0.5, 0.3468], ["H", 0.0, 0.8333, 0.3468], ["H", 0.0, 0.3333, 0.3468], ["Si", 0.01, 0.5036, 0.9978], ["Si", 0.1602, 0.8329, 0.9993], ["Si", 0.9995, 0.9995, 0.0005], ["Si", 0.1676, 0.3321, 0.0013], ["Si", 0.3349, 0.666, 0.0021], ["Si", 0.3333, 0.1711, 0.9993], ["Si", 0.4991, 0.4985, 0.0019], ["Si", 0.6617, 0.8236, 0.9983], ["Si", 0.4943, 0.9936, 0.0002], ["Si", 0.6674, 0.3332, 0.9992], ["Si", 0.8333, 0.6697, 0.0021], ["Si", 0.8313, 0.1623, 0.9979], ["C", 0.168, 0.6693, 0.0138], ["C", 0.3301, 0.001, 0.0126], ["C", 0.1659, 0.1657, 0.0143], ["C", 0.3328, 0.4985, 0.0153], ["C", 0.5011, 0.8321, 0.0143], ["C", 0.5017, 0.3325, 0.0141], ["C", 0.6648, 0.6632, 0.0152], ["C", 0.83, 0.9965, 0.0124], ["C", 0.6652, 0.1642, 0.0122], ["C", 0.8382, 0.5006, 0.0119], ["C", 0.999, 0.8345, 0.0154], ["C", 0.9983, 0.3316, 0.0123], ["Si", 0.1663, 0.6672, 0.0557], ["Si", 0.3322, 0.0002, 0.0552], ["Si", 0.1665, 0.1662, 0.0559], ["Si", 0.3333, 0.4996, 0.0565], ["Si", 0.5007, 0.8332, 0.0559], ["Si", 0.5003, 0.3328, 0.0558], ["Si", 0.6661, 0.6662, 0.0563], ["Si", 0.8322, 0.999, 0.055], ["Si", 0.6663, 0.1658, 0.0551], ["Si", 0.8348, 0.5, 0.0551], ["Si", 0.0001, 0.8338, 0.0564], ["Si", 0.9993, 0.3329, 0.0551], ["C", 0.1667, 0.5, 0.0697], ["C", 0.3333, 0.8333, 0.0697], ["C", 0.1667, 1.0, 0.0697], ["C", 0.3333, 0.3333, 0.0697], ["C", 0.5, 0.6667, 0.0697], ["C", 0.5, 0.1667, 0.0697], ["C", 0.6667, 0.5, 0.0697], ["C", 0.8333, 0.8333, 0.0697], ["C", 0.6667, 1.0, 0.0697], ["C", 0.8333, 0.3333, 0.0697], ["C", 0.0, 0.6667, 0.0697], ["C", 0.0, 0.1667, 0.0697], ["Si", 0.1667, 0.5, 0.1117], ["Si", 0.3333, 0.8333, 0.1117], ["Si", 0.1667, 1.0, 0.1117], ["Si", 0.3333, 0.3333, 0.1117], ["Si", 0.5, 0.6667, 0.1117], ["Si", 0.5, 0.1667, 0.1117], ["Si", 0.6667, 0.5, 0.1117], ["Si", 0.8333, 0.8333, 0.1117], ["Si", 0.6667, 1.0, 0.1117], ["Si", 0.8333, 0.3333, 0.1117], ["Si", 0.0, 0.6667, 0.1117], ["Si", 0.0, 0.1667, 0.1117], ["C", 0.1667, 0.6667, 0.1257], ["C", 0.3333, 0.0, 0.1257], ["C", 0.1667, 0.1667, 0.1257], ["C", 0.3333, 0.5, 0.1257], ["C", 0.5, 0.8333, 0.1257], ["C", 0.5, 0.3333, 0.1257], ["C", 0.6667, 0.6667, 0.1257], ["C", 0.8333, 0.0, 0.1257], ["C", 0.6667, 0.1667, 0.1257], ["C", 0.8333, 0.5, 0.1257], ["C", 0.0, 0.8333, 0.1257], ["C", 0.0, 0.3333, 0.1257], ["Si", 0.1667, 0.6667, 0.1676], ["Si", 0.3333, 0.0, 0.1676], ["Si", 0.1667, 0.1667, 0.1676], ["Si", 0.3333, 0.5, 0.1676], ["Si", 0.5, 0.8333, 0.1676], ["Si", 0.5, 0.3333, 0.1676], ["Si", 0.6667, 0.6667, 0.1676], ["Si", 0.8333, 0.0, 0.1676], ["Si", 0.6667, 0.1667, 0.1676], ["Si", 0.8333, 0.5, 0.1676], ["Si", 0.0, 0.8333, 0.1676], ["Si", 0.0, 0.3333, 0.1676], ["C", 1.0, 0.5, 0.1814], ["C", 0.1667, 0.8333, 0.1814], ["C", 0.0, 0.0, 0.1814], ["C", 0.1667, 0.3333, 0.1814], ["C", 0.3333, 0.6667, 0.1814], ["C", 0.3333, 0.1667, 0.1814], ["C", 0.5, 0.5, 0.1814], ["C", 0.6667, 0.8333, 0.1814], ["C", 0.5, 1.0, 0.1814], ["C", 0.6667, 0.3333, 0.1814], ["C", 0.8333, 0.6667, 0.1814], ["C", 0.8333, 0.1667, 0.1814], ["Si", 1.0, 0.5, 0.2234], ["Si", 0.1667, 0.8333, 0.2234], ["Si", 0.0, 0.0, 0.2234], ["Si", 0.1667, 0.3333, 0.2234], ["Si", 0.3333, 0.6667, 0.2234], ["Si", 0.3333, 0.1667, 0.2234], ["Si", 0.5, 0.5, 0.2234], ["Si", 0.6667, 0.8333, 0.2234], ["Si", 0.5, 1.0, 0.2234], ["Si", 0.6667, 0.3333, 0.2234], ["Si", 0.8333, 0.6667, 0.2234], ["Si", 0.8333, 0.1667, 0.2234], ["C", 0.1667, 0.6667, 0.2374], ["C", 0.3333, 0.0, 0.2374], ["C", 0.1667, 0.1667, 0.2374], ["C", 0.3333, 0.5, 0.2374], ["C", 0.5, 0.8333, 0.2374], ["C", 0.5, 0.3333, 0.2374], ["C", 0.6667, 0.6667, 0.2374], ["C", 0.8333, 0.0, 0.2374], ["C", 0.6667, 0.1667, 0.2374], ["C", 0.8333, 0.5, 0.2374], ["C", 0.0, 0.8333, 0.2374], ["C", 0.0, 0.3333, 0.2374], ["H", 0.1667, 0.6667, 0.2612], ["H", 0.3333, 0.0, 0.2612], ["H", 0.1667, 0.1667, 0.2612], ["H", 0.3333, 0.5, 0.2612], ["H", 0.5, 0.8333, 0.2612], ["H", 0.5, 0.3333, 0.2612], ["H", 0.6667, 0.6667, 0.2612], ["H", 0.8333, 0.0, 0.2612], ["H", 0.6667, 0.1667, 0.2612], ["H", 0.8333, 0.5, 0.2612], ["H", 0.0, 0.8333, 0.2612], ["H", 0.0, 0.3333, 0.2612], ["O", 0.2545, 0.1679, 0.7541], ["Ti", 0.2288, 0.9799, 0.8227], ["O", 0.8101, 0.1395, 0.6441], ["O", 0.2193, 0.8619, 0.7517], ["Ti", 0.9083, 0.6109, 0.7232], ["O", 0.0205, 0.4959, 0.8156], ["O", 0.6659, 0.3334, 0.9632], ["O", 0.5093, 0.6394, 0.692], ["O", 0.6527, 0.9509, 0.7037], ["O", 0.3899, 0.5369, 0.8587], ["O", 0.4044, 0.1143, 0.8084], ["Ti", 0.851, 0.4279, 0.795], ["O", 0.3308, 0.0143, 0.8587], ["O", 0.8094, 0.8082, 0.9185], ["O", 0.3619, 0.1896, 0.6448], ["Ti", 0.6781, 0.6576, 0.9363], ["O", 0.9434, 0.3478, 0.6863], ["O", 0.4945, 0.3316, 0.8568], ["O", 0.5304, 0.5264, 0.6427], ["Ti", 0.1445, 0.9734, 0.7468], ["O", 0.1274, 0.9722, 0.7033], ["O", 0.3526, 0.0165, 0.9157], ["O", 0.0952, 0.934, 0.7894], ["Si", 0.7959, 0.1658, 0.9269], ["O", 0.9874, 0.5644, 0.755], ["O", 0.6984, 0.3275, 0.8185], ["Si", 0.8268, 0.3889, 0.6695], ["Ti", 0.6813, 0.9934, 0.8787], ["O", 0.0761, 0.909, 0.905], ["O", 0.6782, 0.2224, 0.6855], ["Ti", 0.236, 0.8581, 0.686], ["O", 0.5749, 0.589, 0.8009], ["Ti", 0.2393, 0.0455, 0.8904], ["Ti", 0.9237, 0.1819, 0.7679], ["O", 0.7004, 0.5416, 0.7425], ["Si", 0.2019, 0.5844, 0.9423], ["O", 0.1283, 0.8262, 0.9635], ["O", 0.8038, 0.4974, 0.6914], ["O", 0.4962, 0.8136, 0.892], ["Ti", 0.0537, 0.7342, 0.7781], ["O", 0.3329, 0.6557, 0.9661], ["Ti", 0.536, 0.5183, 0.7241], ["O", 0.0498, 0.5163, 0.9612], ["Ti", 0.4903, 0.2242, 0.6759], ["O", 0.9479, 0.7835, 0.7478], ["O", 0.099, 0.0171, 0.8442], ["Ti", 0.3996, 0.5152, 0.8188], ["O", 0.2892, 0.3375, 0.8017], ["O", 0.492, 0.4921, 0.9651], ["O", 0.3917, 0.0533, 0.6934], ["Si", 0.7367, 0.888, 0.7234], ["O", 0.9551, 0.4844, 0.6436], ["O", 0.1372, 0.3336, 0.6445], ["O", 0.3431, 0.7695, 0.6934], ["Ti", 0.3331, 0.3525, 0.9426], ["Ti", 0.6589, 0.0545, 0.6707], ["Si", 0.4817, 0.3596, 0.8917], ["O", 0.82, 0.8463, 0.7989], ["O", 0.2418, 0.4894, 0.9185], ["Ti", 0.4282, 0.9105, 0.9268], ["O", 0.5112, 0.0017, 0.6442], ["O", 0.0067, 0.9983, 0.9639], ["O", 0.4675, 0.9635, 0.9647], ["Ti", 0.3355, 0.6282, 0.8863], ["O", 0.5727, 0.2951, 0.9081], ["O", 0.5057, 0.5035, 0.9097], ["Ti", 0.921, 0.9828, 0.8266], ["O", 0.8617, 0.021, 0.7426], ["O", 0.8584, 0.6151, 0.7954], ["O", 0.348, 0.6517, 0.6451], ["Ti", 0.0025, 0.0048, 0.6833], ["O", 0.8582, 0.114, 0.8997], ["O", 0.3051, 0.6127, 0.8084], ["O", 0.6771, 0.3447, 0.6439], ["O", 0.1781, 0.7743, 0.8142], ["Si", 0.0874, 0.3405, 0.6785], ["O", 0.1854, 0.3395, 0.9649], ["O", 0.1083, 0.3077, 0.7578], ["O", 0.7701, 0.5488, 0.9227], ["Si", 0.7154, 0.383, 0.929], ["O", 0.1872, 0.8438, 0.6465], ["Si", 0.2588, 0.3124, 0.7661], ["O", 0.6423, 0.7858, 0.9631], ["O", 0.055, 0.1869, 0.6933], ["O", 0.8336, 0.6951, 0.9663], ["O", 0.7783, 0.9384, 0.8528], ["O", 0.828, 0.28, 0.7701], ["Ti", 0.6717, 0.6857, 0.6621], ["O", 0.309, 0.2473, 0.9023], ["O", 0.8276, 0.3287, 0.9203], ["O", 0.3347, 0.2044, 0.9631], ["Ti", 0.7339, 0.6833, 0.7779], ["O", 0.6652, 0.8303, 0.6428], ["O", 0.4949, 0.3665, 0.6996], ["Ti", 0.5364, 0.194, 0.8391], ["O", 0.0058, 0.9983, 0.644], ["O", 0.6487, 0.7458, 0.744], ["Si", 0.1793, 0.6266, 0.8258], ["O", 0.3904, 0.4525, 0.7494], ["O", 0.945, 0.1376, 0.8055], ["Si", 0.3563, 0.6351, 0.6808], ["O", 0.626, 0.0492, 0.9185], ["O", 0.066, 0.7104, 0.7009], ["O", 0.6197, 0.0939, 0.8564], ["O", 0.2281, 0.4803, 0.6925], ["O", 0.8207, 0.6819, 0.6433], ["O", 0.8319, 0.1558, 0.9614], ["Ti", 0.9869, 0.8497, 0.9416], ["O", 0.8153, 0.8427, 0.6958], ["O", 0.2516, 0.7212, 0.9194], ["O", 0.206, 0.638, 0.861]]}, "definitions": "The barrier for holes is the channel's valence edge less the insulator's, and that for electrons is the insulator's conduction edge less the channel's. By our own rule, the glass's valence edge passes over one filled level for every 20 anions, which in oxides usually puts it 0.2 to 0.7 eV under the highest, and with nitrogen can put it further. Its conduction edge passes over up to as many empty levels that are spread over fewer than ten atoms.", "run_times": ["r²SCAN and HSE06 on the channel's crystal (8 atoms): 8 s on 16 vCPUs (Intel Xeon).", "melt, quench and vibrations of the glass with PET-MAD, 6 runs (108 atoms): 1,566 to 6,342 s each on 4 vCPUs (AMD EPYC, Intel Xeon).", "r²SCAN relaxation of the glass in the DFT code, 6 runs (108 atoms): 240 to 844 s each on 16 vCPUs (AMD EPYC, Intel Xeon).", "levels of the glass in the DFT code, once with HSE06 and twice with dielectric-dependent PBE0, 6 runs (108 atoms): 323 to 597 s each on 16 vCPUs (AMD EPYC, Intel Xeon).", "melt and quench of the insulator on the channel with PET-MAD, 10 runs (279 atoms): 758 to 2,045 s each on 16 vCPUs (AMD EPYC, Intel Xeon).", "r²SCAN relaxation of the stack in the DFT code, 10 runs (375 atoms): 203 to 342 s each on 16 vCPUs (AMD EPYC, Intel Xeon)."]}